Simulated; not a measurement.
{"formula": "Rb2Cu2PuS4", "space_group": "C2/m", "property": "refractive index and optical absorption", "method": {"name": "r²SCAN by independent particles, moved to HSE06's gap, without excitons, local fields, phonons or spin–orbit coupling", "program": "dft", "known_error": "We have no test on magnets, and in our tests on 54 other crystals with direct gaps over 1.2 eV, it missed the refractive index measured below the gap by 3% on average."}, "notes": ["Spin–orbit coupling, which is left out, splits a partly filled f shell, and may change the gap and this spectrum markedly.", "The onsets share the error of HSE06's gap. We have no test on such magnets, and in our tests on four magnetic dioxides of actinides HSE06 missed the measured gap by 0.3 eV on average.", "The remaining notes are on the crystal's structure and ground state.", "A partly filled 5f shell has several states in r²SCAN, and a calculation can end in one that is up to 0.1 eV per atom above the lowest, with another gap and another ranking of the magnetic orders.", "r²SCAN puts the filled 5f levels of plutonium too high and the empty ones too low, so the real gap may be much wider than r²SCAN's.", "r²SCAN can choose the wrong magnetic order, or give one to a crystal that really has none."], "caution": "Some of these results are doubtful; see the notes after them.", "structure": {"cell": {"a": 14.458, "b": 3.993, "c": 7.775, "beta": 109.19}, "sites": [["Rb", "4i", 0.1368, 0, 0.5611], ["Cu", "4i", 0.3199, 0, 0.0171], ["Pu", "2a", 0, 0, 0], ["S", "4i", 0.1974, 0, 0.1598], ["S", "4i", 0.4774, 0, 0.2231]], "relaxed_in": "r²SCAN", "starting_structure": "a calculated one from the Alexandria database"}, "values": {"refractive_index_at_long_wavelengths": 2.64, "electronic_permittivity": 7.06, "refractive_index_at_589_nm": 1.89, "refractive_index_at_589_nm_by_polarisation": {"along a": 1.06, "at 22° from c": 2.25, "at 14° from b": 2.35}, "birefringence_at_long_wavelengths": 0.832, "birefringence_at_589_nm": 1.282, "abbe_number": null, "onset_of_direct_absorption_at_1_per_μm_eV": 1.22, "onset_above_band_gap_eV": 0.23, "onset_of_direct_absorption_at_10_per_μm_eV": 1.35, "direct_absorption_at_589_nm_per_μm": 16, "efficiency_of_an_ideal_solar_cell_0.5_μm_thick_by_direct_absorption_percent": 26.3}, "ground_state": {"method": "r²SCAN", "program": "dft", "energy_above_hull_meV_per_atom": 0, "magnetic_order": "antiferromagnetic", "kind_of_order_is_decided_in_this_method": false}, "notes_on_the_results": {"notes": ["Every transition is moved up by 0.67 eV, which makes the least direct gap 1.01 eV, as in HSE06. That is also its band gap, to within 0.02 eV.", "The transition across r²SCAN's least direct gap is forbidden or nearly so: its Kane energy 2|p|²/m is under 0.01 eV. No transition at that point up to 3.0 eV higher has a mean Kane energy of 1 eV.", "Some polarisation reaches 1 per μm at 1.12 eV, and at 1.52 eV all of them do, a spread of 0.40 eV. The first polarisation lies at 31° from a and the last nearly perpendicular to the ab plane, 89° apart. In between, the strongest absorption falls back to 0.88 per μm, at 1.18 eV.", "Up to 8 eV, the mean ε₂, smoothed by 0.1 eV, has peaks of 5.8 at 1.7 eV, 2.5 at 2.9 eV, 4.4 at 4.6 eV and 4.6 at 5.6 eV.", "Light of 589 nm lies above the direct gap, so the index there is the real part of a complex one, which we haven't tested and which can change fast with the wavelength. The mean index doesn't rise from 656 nm to 486, where it is 2.41 and 2.33, so it has no Abbe number.", "The mean indices, the absorption, its onsets and the efficiency are from n and k averaged over the three principal polarisations, whose permittivities are the eigenvalues of the complex tensor. The electronic permittivity is the mean of those eigenvalues in the static limit, and so needn't be the mean index squared. At 589 nm the three polarisations have indices of 1.06, 2.25 and 2.35, and coefficients 4πk/λ of 37, 2.1 and 8.2 per μm. The onsets that are given for single polarisations are for linear ones, which needn't be these. Where the polarisations differ much, a real film or powder can be far from their mean, depending on its grains' size and orientation. Strong transitions at lower photon energies push at least one polarisation's ε₁ near or below zero there. Local fields and those transitions' lifetimes would move and weaken that resonance, so the values at this wavelength are only rough.", "Sunlight (AM1.5G) offers 48.5 mA/cm² above the band gap of 0.99 eV, of which a film 500 nm thick on a mirror, with no reflection at its front, absorbs 40.8. With only the radiative loss of a perfect absorber with that gap, a film's efficiency would be 26.3%. That is as uncertain as the absorption near the edge.", "The shift exceeds the gap that it corrects, so the strength of the absorption near the edge is uncertain. Where that absorption is strong, the index is uncertain too, even at long wavelengths. In a magnet one shift for all transitions is crude, and those within an ion's own shell, which colour many such crystals, are missing. With Pu, spin–orbit coupling could lower the edge by anything from almost nothing to about 1.2 eV, and no value from this spectrum is corrected for that. If p, d or f levels of Pu form a band edge, spin–orbit coupling mixes them, which can brighten a weak or forbidden transition, though not one that parity forbids, and can shrink the spread between polarisations. r²SCAN misplaces the f levels of Pu, so the transitions from or to them are unreliable.", "The remaining notes are on the crystal's structure and ground state.", "The ground state's moments on plutonium are the spins alone, without the orbital moments that spin–orbit coupling brings. The real moments on plutonium, and their order, may be quite different, or they may vanish.", "The magnetic order is undecided, since the lowest states are too close to rank with confidence.", "The gap depends on the order: in r²SCAN and on the same k-points, another state, with a net moment of 4.0 μB per formula unit, has a gap that is 0.11 eV narrower.", "The ground state's band edges weren't searched for again with spin–orbit coupling, so its gap with that may be too wide.", "A run with spin–orbit coupling can settle in several states, so it was started both afresh and from the saved density of a run without the coupling. The start from the density gives the values with the coupling, since it ended 22 meV per Pu atom below the fresh start, which had a gap of 0.18 eV. These starts can't rule out a still lower state. Each run that read the density was on the DFT code, and its time includes a repeat of the run that saved it."]}, "run_times": {"this_property": ["HSE06 single point with band energies, 2 runs (36 atoms, 8 k-points, bands at 5 k-points, spin-polarised): 29 to 35 min each on 32 vCPUs.", "PBEsol+U single point, 2 runs (36 atoms, 4 k-points, spin-polarised): 2.5 to 4.6 min each on 4 vCPUs (Intel Xeon).", "PBEsol+U search for the lowest filling of the orbitals (36 atoms, 4 k-points, spin-polarised, light settings): 9.0 min on 16 vCPUs (Intel Xeon).", "r²SCAN single point with independent-particle optics, 2 runs (36 atoms, 72 k-points, spin-polarised): 11 min (1 k-point for the optics, 93 empty bands) and 3.1 h (204 empty bands, k·p interpolation between the k-points) on 16 vCPUs (Intel Xeon).", "Together these used 90 vCPU-hours."]}}